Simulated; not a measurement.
{"formula": "Tl4MnPu3O12", "space_group": "Im-3m", "property": "magnetic ground state among collinear orders", "method": {"name": "r²SCAN", "program": "dft", "known_error": "On compounds of Ce, Yb and the actinides in our tests, it told rightly whether a magnet has a net moment or is an antiferromagnet in 29 of 41, and gave moments to 30 of 43 that have no magnetic order."}, "notes": ["The moments are spins alone, and a site's is that within a sphere whose radius is about 0.4 of its atom's shortest bond.", "A label such as O1 counts that element's sites, in the structure's order.", "The values with spin–orbit coupling rest on a further run, with no atom moved and the spins started along c. All the others leave it out. A small change in an actinide's spin doesn't show that the coupling matters little.", "A partly filled 5f shell has several states in r²SCAN, and a calculation can end in one that is up to 0.1 eV per atom above the lowest, with another gap and another ranking of the magnetic orders.", "The moments on plutonium are the spins alone, without the orbital moment, which opposes the spin and is usually as large or larger. The real moments on plutonium, and their order, may be quite different, or they may vanish.", "The fillings of the 5f orbitals in these states weren't compared, so some of the difference between them may not be a coupling of the spins.", "r²SCAN puts the filled 5f levels of plutonium too high and the empty ones too low, so the real gap may be much wider than r²SCAN's, as it was by 1.5 to 2 eV in our tests of three dioxides.", "The ground state's two gaps alone don't show whether spin–orbit coupling has inverted the bands.", "With spin–orbit coupling a gap in r²SCAN is usually too narrow, unless the bands are inverted, so it needn't be nearer the real one than the gap without."], "caution": "Some of these results are doubtful; see the notes after them.", "values": {"magnetic_order": "ferromagnetic", "kind_of_order_is_decided_in_this_method": true, "net_moment_μB_per_formula_unit": 11.0, "magnetisation_T": 0.42, "site_moments_μB": {"Mn": 4.2, "Pu": 2.16, "O1": -0.12, "O2": -0.15}, "with_spin_orbit": {"sizes_of_spin_moments_μB": {"Mn": 4.21, "Pu": 1.99}, "net_spin_moment_μB_per_formula_unit": 10.63}, "without_it_on_the_same_k_points": {"sizes_of_spin_moments_μB": {"Mn": 4.2, "Pu": 2.16}, "net_spin_moment_μB_per_formula_unit": 11.0}, "list_of_orders": [{"order": "parallel spins", "energy_meV_per_magnetic_atom": 0}, {"order": "spins opposed in 1/6 of the Mn–Pu pairs at 4.24 Å and 1/6 of the Pu–Pu pairs at 4.24 Å", "energy_meV_per_magnetic_atom": 21}, {"order": "spins opposed in 1/3 of the Mn–Pu pairs at 4.24 Å and 1/3 of the Pu–Pu pairs at 4.24 Å", "energy_meV_per_magnetic_atom": 42}, {"order": "Mn opposed to Pu (spins opposed in all of the Mn–Pu pairs at 4.24 Å and none of the Pu–Pu pairs at 4.24 Å)", "energy_meV_per_magnetic_atom": 98}, {"order": "spins opposed in all of the Mn–Pu pairs at 4.24 Å and all of the Pu–Pu pairs at 4.24 Å", "energy_meV_per_magnetic_atom": 135}]}, "structure": {"cell": {"a": 8.475}, "sites": [["Tl", "8c", 0.25, 0.25, 0.25], ["Mn", "2a", 0, 0, 0], ["Pu", "6b", 0, 0.5, 0.5], ["O", "12d", 0.25, 0, 0.5], ["O", "12e", 0.267, 0, 0]], "relaxed_in": "r²SCAN", "starting_structure": "a calculated one from the Alexandria database"}, "ground_state": {"method": "r²SCAN", "program": "dft", "energy_above_hull_meV_per_atom": 175}, "notes_on_the_results": {"notes": ["By their coarse meshes of k-points, the list's energies can be several meV off.", "The pairs that O bridges at over 140° are Mn–O–Pu at 4.24 Å (180°); and Pu–O–Pu at 4.24 Å (180°).", "This is the lowest state found from six collinear starts. The list's distances and energies, per Mn or Pu atom, are from rougher runs with fewer k-points, on the structure relaxed from parallel spins. With the two compared states relaxed and with the full k-points, the best other state of short period (spins opposed in 1/3 of the Mn–Pu pairs at 4.24 Å and 1/3 of Pu–Pu at 4.24 Å) lies 32 meV per Mn or Pu atom higher. An order that turns over less often, as with two layers up and two down, or unevenly, as with one spin in four, lies closer to parallel spins, at +17.3 meV per Mn or Pu atom with the full k-points, but isn't counted as the best other state. The list leaves out further states, from +44 up.", "The best other state, which lay at +42 meV per Mn or Pu atom in the rougher runs, has relaxed into a structure that differs from the ground state's by a strain of up to 0.8% and shifts of up to 0.22 Å. A start with parallel spins that is relaxed from there reaches no clearly lower form."]}}